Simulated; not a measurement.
{"formula": "CaMn5I12", "space_group": "C2/m", "property": "Bader charges", "method": {"name": "r²SCAN+U+rVV10 (U = 1.7 eV on Mn), with Bader's analysis of the density", "program": "our DFT code", "known_error": "In our tests on over 100 crystals, our DFT code's and VASP's mean charges of an element differed by 0.01 e in the median, and by about 0.3 e at most, in perchlorates, where our DFT code's match a calculation with all the electrons."}, "notes": ["A Bader charge is not an oxidation state: in a salt it's usually smaller, and in an alloy it also counts how the atoms share the space.", "Our own script averages the atoms' charges, and gives any maximum of the density on a bond between two like atoms of a non-metal or metalloid to those atoms.", "The values leave out spin–orbit coupling.", "The remaining notes are on the crystal's structure and ground state.", "In our tests on five chlorides and bromides, the gap in r²SCAN with a U was up to 1.5 eV too narrow.", "With spin–orbit coupling a gap in r²SCAN+U+rVV10 is usually too narrow, so it needn't be nearer the real one than the gap without.", "r²SCAN+U+rVV10 can choose the wrong magnetic order, or give one to a crystal that really has none."], "caution": "The crystal's structure or ground state is in some doubt; see the notes after the results.", "values": {"mean_charges_e": {"Ca": 1.5, "Mn": 1.22, "I": -0.63}, "mean_basin_volumes_Å3": {"Ca": 14.0, "Mn": 13.7, "I": 45.5}}, "structure": {"cell": {"a": 7.268, "b": 12.59, "c": 13.977, "beta": 99.97}, "sites": [["Ca", "2a", 0, 0, 0], ["Mn", "2d", 0, 0.5, 0.5], ["Mn", "4g", 0, 0.3333, 0], ["Mn", "4h", 0, 0.1664, 0.5], ["I", "4i", 0.1263, 0, 0.3795], ["I", "4i", 0.3101, 0, 0.8747], ["I", "8j", 0.127, 0.3334, 0.3806], ["I", "8j", 0.2176, 0.1759, 0.1253]], "relaxed_in": "r²SCAN+U+rVV10 (U = 1.7 eV on Mn)", "starting_structure": "a calculated one from the Alexandria database"}, "ground_state": {"method": "r²SCAN+U+rVV10", "program": "our DFT code", "energy_above_hull_meV_per_atom": 7, "magnetic_order": "ferrimagnetic", "kind_of_order_is_decided_in_this_method": false}, "notes_on_the_results": {"notes": ["The remaining notes are on the crystal's structure and ground state.", "The magnetic order is undecided, since the lowest states are too close to rank with confidence.", "The ground state's band edges weren't searched for again with spin–orbit coupling, so its gap with that may be too wide."]}, "run_times": {"this_property": ["Our DFT code, r²SCAN+U+rVV10 single point with Bader charges (18 atoms, 80 k-points, spin-polarised): 2.7 min on 16 vCPUs (Intel Xeon)."]}}